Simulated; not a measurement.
{"formula": "Sr2FeMoO6", "space_group": "P2_1/c", "property": "magnetic ordering temperature, exchange couplings and magnons", "method": {"name": "r²SCAN linear response, with a classical Monte Carlo", "program": "The DFT code and UppASD 6.0.2", "known_error": "On insulators it came within a fifth of the measured ordering temperature for 10 of 16 in our first test, but within a quarter for only 3 of 11 in a second, where it gave 0.5 to 5 times the measured one."}, "notes": ["The spins are turned slightly, with all the electrons free to relax, and the energy is mapped on E = −Σ J e·e over pairs of unit vectors, so a positive J favours parallel spins.", "The response is on a k-mesh of 450 points, with 212 empty bands and a smearing of 0.1 eV.", "The response leaves out the U with which the crystal was relaxed.", "The Curie–Weiss temperature is much rougher than an ordering temperature, and can have the wrong sign where couplings compete.", "The remaining notes are on the crystal's structure and ground state.", "The gap in r²SCAN+U may be too narrow, but a U on Mo or W can also open a gap in a crystal that is really a metal.", "r²SCAN+U can choose the wrong magnetic order, or give one to a crystal that really has none."], "values": {"curie_temperature_K": null}, "structure": {"cell": {"a": 5.588, "b": 5.571, "c": 9.708, "beta": 125.25}, "sites": [["Sr", "4e", 0.25, 0.0108, 0.7507], ["Fe", "2a", 0, 0, 0], ["Mo", "2d", 0.5, 0, 0.5], ["O", "4e", 0.2212, 0.2226, 0.4786], ["O", "4e", 0.2448, 0.7311, 0.4763], ["O", "4e", 0.2951, 0.0046, 0.2512]], "relaxed_in": "r²SCAN+U (U = 2.5 eV on Fe and 2.7 eV on Mo)", "starting_structure": "a calculated one from the Alexandria database"}, "ground_state": {"method": "r²SCAN+U", "program": "dft", "energy_above_hull_meV_per_atom": 0, "magnetic_order": "ferrimagnetic"}, "notes_on_the_results": {"notes": ["Since this calculation closes the gap, none of the figures below is given as a value.", "In this calculation it is a metal, although the ground state has a gap, so what follows are a metal's couplings and may be far from the insulator's. Its spins are Fe 3.99 μB, with what they induce around them. The moment on Mo (0.31 μB) counts as induced, and not as a spin.", "The chief couplings in meV, each with the first atom's number of such neighbours: Fe–Fe +8.3 (2 at 5.57 Å), +9.0 (10 at 5.59 Å), −2.4 (2 at 7.89 Å), −0.2 (2 at 7.89 Å).", "All of one atom's couplings add up to: Fe +103 meV. The model fades them out between 7 and 14 Å, and each sum is of the faded ones, though the chief couplings are given whole.", "In the model this order is stable against every small turn, so no spiral, canting or other order lies lower.", "In a classical Monte Carlo (UppASD) it orders at 313 K, against 399 K in mean field. The Curie–Weiss temperature is +399 K.", "Magnons, by UppASD's linear spin-wave theory without anisotropy: their band is 75 meV wide, and the stiffness D of ħω = Dq² is 264 meV Å², the geometric mean of three principal values that run from 240 to 310. That is an exchange stiffness A of 3.4 pJ/m. The higher magnons would be broadened by the electrons' spin flips."]}, "run_times": {"this_property": ["r²SCAN single point (20 atoms, 75 k-points, spin-polarised, light settings): 17 s on 16 vCPUs (AMD EPYC).", "r²SCAN single point with exchange couplings (20 atoms, 450 k-points, spin-polarised): 39 min on 16 vCPUs (AMD EPYC).", "UppASD, classical Heisenberg Monte Carlo temperature scan with the model's ground state and spin waves (2 spins and 86 couplings per cell, supercells of some thousands of spins): 33 s on 16 vCPUs (AMD EPYC).", "Together these used 11 vCPU-hours."]}}